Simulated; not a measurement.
{"subject": "Segregation of Ta in place of Ir to the Σ5 (310)[001] symmetric tilt boundary of IrAl (CsCl type)", "series": ["Guests in place of Ir at the Σ5 (310)[001] symmetric tilt boundary of IrAl (CsCl type), in which the guest changes", "Ta in place of Ir at the grain boundaries of IrAl (CsCl type), in which the boundary changes"], "method": "Plane-wave PAW r²SCAN, at a cutoff of 570 eV, with no spin–orbit coupling, zero-point energy or entropy. The periodic cell has 156 sites and one guest for every 0.85 nm² of the boundary, 9.0 Å from its images. Its size is fixed, and its second boundary, whose atoms are held, is 12.8 Å away. The learned potential PET-MAD proposed forms at the boundary from 31 starts. r²SCAN relaxed 4 of those forms, mostly the likeliest to be lowest. The perfect crystal, in a cell of 128 sites, was searched likewise. Throughout, the perfect crystal included, the guest replaces one Ir atom. It may prefer another sort of site, which isn't compared here. A guest beside a vacancy wasn't tried, and a large one may lie lower there. Relaxations ran to 0.015 eV/Å, looser than the program's default, on 4 k-points with a Gaussian smearing of 0.25 eV. Each energy is a single point on 26 k-points, at a smearing of 0.15 eV, with a search for lower electronic states, extrapolated to no smearing. In those the program solves a few k-points and interpolates to the rest, which isn't its default, and the search's trials take a coarser mesh. The other cells' meshes are about as dense. The other methods are such single points on r²SCAN's lowest structures, scaled to their own volume of IrAl: PBEsol (330 eV, lengths × 0.9984) and RPBE (330 eV, lengths × 1.0128). Neighbours are an element's atoms up to 1.25 times as far as its nearest. A segregation energy is a form's energy less that of the guest's lowest form in the perfect crystal, so a negative one means that the boundary binds it. Whether the guest would dissolve or precipitate isn't tested.", "known_errors": "In our tests on 6 cases in conducting compounds, twice the area moved the lowest segregation energy by 0.03 eV on average (3% of the mean size, and at most 0.05 eV), and the change in the work of separation by 0.02 eV on average (2% of the mean size, and at most 0.03 eV). Harder searches on other potentials found a form over 0.05 eV lower, in the bulk or at the boundary, in 1 of 20 random cases, and on the faces in 1 of 20. The wider cells were of NiAl, RuAl and TiN, the searches were in those, ZrN and TaN, and neither had a silicide or an antisite. Perfect IrAl is barely stable against vacancies, and in r²SCAN slightly unstable. ", "lab_check": "Too few measurements could be compared to pass or fail our segregation energies in conducting compounds. Against the only one, a loosely measured free energy in NiAl, r²SCAN bound the guest too strongly, by 438% of the measured size.", "clean_boundary": {"method": "r²SCAN", "crystal": "CsCl type", "sigma": 5, "disorientation_deg": 36.87, "energy_J_m2": 1.369, "excess_volume_A": 0.5, "work_of_separation_J_m2": 3.67, "roomiest_hole_radius_A": 2.25, "roomiest_hole_radius_in_the_bulk_A": 1.67, "repeat_in_coincidence_cells": 1, "found_by": "A search of 1,011 trials on interatomic potentials, ranked by the learned PET-MAD, varied the grains' slide, the boundary's number of atoms and its repeat, at the crystal's composition. r²SCAN relaxed the lowest candidates, and this is the lowest of those that ended soundly, or the simplest that ties with it."}, "in_the_perfect_crystal": [{"form": "in place of Ir", "r²SCAN": {"site_without_the_guest": {"neighbours": "8 Al at a mean 2.59 Å and 6 Ir at a mean 2.99 Å", "Voronoi_volume_A3": 13.4}, "guest_to_neighbours_A": {"Al": [2.64, 2.64, 2.64, 2.64, 2.65, 2.65, 2.65, 2.65], "Ir": [3.0, 3.0, 3.0, 3.0, 3.0, 3.0]}, "guest_Voronoi_volume_A3": 14.1, "largest_move_of_the_host_A": 0.05, "guest_Bader_charge_e": -0.46, "guest_Hirshfeld_moment_muB": 1.23}, "PBEsol": {"guest_Hirshfeld_moment_muB": 0.0}, "RPBE": {"guest_Hirshfeld_moment_muB": 0.69}}], "at_the_boundary": [{"form": "in place of Ir, on the plane (the roomiest site)", "such_places_per_nm2": 3.53, "r²SCAN": {"site_without_the_guest": {"neighbours": "8 Al at a mean 2.67 Å and 6 Ir at a mean 3.16 Å", "Voronoi_volume_A3": 15.3}, "guest_off_that_site_A": 0.49, "guest_to_neighbours_A": {"Al": [2.72, 2.73, 2.73, 2.73, 2.95, 2.95, 2.95, 2.95], "Ir": [2.77, 2.77, 3.01, 3.02, 3.35, 3.35]}, "guest_Voronoi_volume_A3": 16.6, "largest_move_of_the_host_A": 0.2, "guest_Bader_charge_e": 0.54, "guest_Hirshfeld_moment_muB": 0.33, "segregation_energy_eV": -2.05}, "PBEsol": {"guest_Hirshfeld_moment_muB": 0.0}, "RPBE": {"guest_Hirshfeld_moment_muB": 0.0}}, {"form": "in place of Ir, 1.3 Å from the plane", "such_places_per_nm2": 7.06, "r²SCAN": {"site_without_the_guest": {"neighbours": "6 Al at a mean 2.58 Å and 5 Ir at a mean 2.88 Å", "Voronoi_volume_A3": 14.6}, "guest_to_neighbours_A": {"Ir": [2.4, 2.83, 2.89, 2.9], "Al": [2.73, 2.74, 2.77, 2.79, 2.83, 2.85]}, "guest_Voronoi_volume_A3": 16.3, "largest_move_of_the_host_A": 0.2, "guest_Bader_charge_e": 1.03, "guest_Hirshfeld_moment_muB": 0.0, "segregation_energy_eV": -1.34}}, {"form": "in place of Ir, 2.1 Å from the plane", "such_places_per_nm2": 7.06, "r²SCAN": {"site_without_the_guest": {"neighbours": "8 Al at a mean 2.62 Å and 5 Ir at a mean 2.99 Å", "Voronoi_volume_A3": 14.1}, "guest_to_neighbours_A": {"Ir": [2.54, 2.99, 3.0], "Al": [2.76, 2.76, 2.77, 2.77, 2.77, 2.77, 2.82, 2.82]}, "guest_Voronoi_volume_A3": 16.1, "largest_move_of_the_host_A": 0.26, "guest_Bader_charge_e": 0.4, "guest_Hirshfeld_moment_muB": 0.0, "segregation_energy_eV": -0.51}}, {"form": "in place of Ir, 3.1 Å from the plane (the tightest site)", "such_places_per_nm2": 7.06, "r²SCAN": {"site_without_the_guest": {"neighbours": "8 Al at a mean 2.60 Å and 6 Ir at a mean 3.02 Å", "Voronoi_volume_A3": 13.6}, "guest_to_neighbours_A": {"Ir": [2.55, 3.0, 3.0, 3.08], "Al": [2.63, 2.63, 2.68, 2.69, 2.7, 2.7, 2.83, 2.83]}, "guest_Voronoi_volume_A3": 14.6, "largest_move_of_the_host_A": 0.28, "guest_Bader_charge_e": 0.01, "guest_Hirshfeld_moment_muB": 0.0, "segregation_energy_eV": -0.08}}], "lowest_form": {"segregation_energy_eV": {"r²SCAN": -2.05, "PBEsol": -1.96, "RPBE": -1.88}, "agreement": "The methods agree on the sign. In r²SCAN, PBEsol and RPBE the boundary binds the guest. They span 0.17 eV, or 8% of the largest."}, "cohesion": {"method": "The cell is parted at the weakest cut that was found for the clean boundary (others may be as weak) by 13 Å of vacuum, with a dipole correction, and relaxed. The change in the work of separation is the guest's energy on the faces less that in its lowest form at the boundary (Rice and Wang's measure), so a positive one strengthens it and a negative one embrittles it. This is ideal brittle parting, with no plasticity, and it matters only as far as the guest gathers there. r²SCAN relaxed 4 of the potential's forms on the faces.", "lab_check": "Too few measurements could be compared to pass or fail our changes to cohesion in conducting compounds. r²SCAN had the right sign for 0 of 2 guests that mechanical tests find to strengthen NiAl's boundaries, or for 2 of 2 with the guest left where the cut finds it. No other compound was checked.", "with_the_guest_in_its_lowest_form_on_or_just_under_either_face": {"form": "in place of Ir, 1.5 Å beneath the outermost plane of a face that ends in Al, though open to the vacuum", "r²SCAN": {"site_without_the_guest": {"neighbours": "6 Al at a mean 2.53 Å and 5 Ir at a mean 3.00 Å"}, "guest_off_that_site_A": 0.52, "guest_to_neighbours_A": {"Ir": [2.54, 2.87, 2.87], "Al": [2.72, 2.72, 2.79, 2.79, 3.02, 3.02]}, "largest_move_of_the_host_A": 0.24, "guest_Bader_charge_e": 0.96, "guest_Hirshfeld_moment_muB": 0.0, "change_in_work_function_eV": -0.1, "segregation_energy_eV": -1.85}, "PBEsol": {"guest_Hirshfeld_moment_muB": 0.0}, "RPBE": {"guest_Hirshfeld_moment_muB": 0.0}, "change_in_work_of_separation_eV_per_guest": {"r²SCAN": 0.2, "PBEsol": 0.16, "RPBE": 0.21}, "at_this_coverage": {"r²SCAN": {"J_m2": 0.04, "percent_of_the_clean_work": 1.0}}, "agreement": "The methods agree on the sign. In r²SCAN, PBEsol and RPBE it raises the work of separation of the boundary. They span 0.05 eV, or 24% of the largest."}, "with_the_guest_left_where_that_cut_finds_it": {"form": "in place of Ir, 0.8 Å beneath the outermost plane of a face that ends in Al, though open to the vacuum", "r²SCAN": {"site_without_the_guest": {"neighbours": "6 Al at a mean 2.53 Å and 4 Ir at a mean 2.97 Å"}, "guest_to_neighbours_A": {"Ir": [2.7, 2.73, 2.73, 3.08], "Al": [2.75, 2.75, 2.77, 2.77, 2.78, 2.79]}, "largest_move_of_the_host_A": 0.36, "guest_Bader_charge_e": 0.92, "guest_Hirshfeld_moment_muB": 0.0, "change_in_work_function_eV": -0.11, "segregation_energy_eV": -0.91}, "PBEsol": {"guest_Hirshfeld_moment_muB": 0.0}, "RPBE": {"guest_Hirshfeld_moment_muB": 0.0}, "change_in_work_of_separation_eV_per_guest": {"r²SCAN": 1.14, "PBEsol": 1.06, "RPBE": 1.08}, "at_this_coverage": {"r²SCAN": {"J_m2": 0.21, "percent_of_the_clean_work": 5.9}}, "agreement": "The methods agree on the sign. In r²SCAN, PBEsol and RPBE it raises the work of this parting, which isn't the easiest. They span 0.08 eV, or 7% of the largest."}}, "structure": {"about": "The lowest form at the boundary, relaxed in r²SCAN, in Å, from the guest outwards. The boundary is normal to z.", "cell": [[8.981, 0.0, 0.0], [0.0, 9.467, 0.0], [0.0, 0.0, 25.613]], "atoms": "Ta 0.00 0.00 0.00; Al 1.58 0.61 -2.14; Al 1.58 0.62 2.13; Al -1.58 0.61 -2.14; Al -1.58 0.62 2.13; Ir 0.00 2.43 -1.33; Ir 0.00 2.43 1.33; Al 1.47 -2.20 1.30; Al 1.47 -2.20 -1.30; Al -1.48 -2.20 1.30; Al -1.48 -2.20 -1.30; Ir -2.98 -0.48 0.00; Ir 2.98 -0.48 0.00; Ir 0.00 -1.26 3.11; Ir 0.00 -1.26 -3.11; Ir 2.99 2.54 -1.29; Ir -3.00 2.54 -1.29; Ir 2.99 2.55 1.29; Ir -3.00 2.55 1.29; Ir 0.00 1.52 -4.10; Ir 0.00 1.52 4.10; Ir 3.01 -1.29 3.12; Ir 3.01 -1.29 -3.12; Ir -3.01 -1.29 3.12; Ir -3.01 -1.29 -3.12; Al 1.42 4.34 0.00; Al -1.43 4.34 0.00; Ir 0.00 -4.13 2.08; Ir 0.00 -4.13 -2.08; Al 1.49 3.43 -3.08; Al -1.49 3.43 -3.08; Al 1.49 3.43 3.08; Al -1.49 3.43 3.08; Al 4.49 0.60 1.94; Al 4.49 0.60 -1.94; Al 4.49 -2.22 1.30; Al 4.49 -2.22 -1.30; Al 1.49 -0.37 5.01; Al 1.49 -0.37 -5.01; Al -1.50 -0.37 5.01; Al -1.50 -0.37 -5.01; Ir 3.00 1.51 -4.08; Ir 3.00 1.51 4.08; Ir -3.01 1.51 -4.08; Ir -3.01 1.51 4.08; Al 1.49 -3.23 4.00; Al -1.49 -3.23 4.00; Al 1.49 -3.24 -4.00; Al -1.49 -3.24 -4.00; Ir 2.99 -4.13 2.09; Ir -2.99 -4.13 2.09; Ir 2.99 -4.13 -2.09; Ir -2.99 -4.13 -2.09; Al 4.49 4.41 0.00; Ir 0.00 -2.28 5.92; Ir 0.00 -2.29 -5.92; Al 4.49 3.42 -3.08; Al 4.49 3.43 3.08; Al 1.50 2.44 -5.94; Al -1.50 2.44 -5.94; Al 1.50 2.44 5.94; Al -1.50 2.44 5.94; Ir 0.00 4.35 -5.01; Ir 0.00 4.36 5.01; Al 4.49 -0.37 -5.01; Al 4.49 -0.37 5.01; Al 4.49 -3.25 4.00; Al 4.49 -3.26 -4.00; Ir 0.00 0.54 6.92; Ir 0.00 0.54 -6.93; Ir 2.99 -2.29 5.92; Ir 2.99 -2.29 -5.92; Ir -3.00 -2.29 5.92; Ir -3.00 -2.29 -5.92; Ir 2.99 4.35 -5.01; Ir -2.99 4.35 -5.00; Ir 2.99 4.35 5.01; Ir -2.99 4.35 5.01; Ir 2.99 0.54 6.92; Ir 2.99 0.54 -6.92; Ir -3.00 0.54 6.92; Ir -3.00 0.54 -6.92; Al 4.49 2.45 -5.95; Al 4.49 2.45 5.95; Al 1.49 -1.39 7.83; Al -1.50 -1.39 7.83; Al 1.49 -1.39 -7.83; Al -1.50 -1.39 -7.83; Al 1.49 -4.18 6.90; Al -1.50 -4.18 6.90; Al 1.49 -4.18 -6.90; Al -1.50 -4.18 -6.90; Ir 0.00 3.37 7.83; Ir 0.00 3.37 -7.83; Ir 2.99 3.37 7.83; Ir 2.99 3.37 -7.83; Ir -3.00 3.37 -7.83; Ir -3.00 3.37 7.83; Al 1.49 1.49 8.82; Al 1.49 1.49 -8.82; Al -1.50 1.49 8.82; Al -1.50 1.49 -8.82; Al 4.49 -1.39 7.83; Al 4.49 -1.39 -7.83; Al 4.49 -4.18 6.90; Al 4.49 -4.18 -6.90; Ir 0.00 -3.25 8.77; Ir 0.00 -3.25 -8.77; Ir 0.00 -0.48 9.73; Ir 0.00 -0.48 -9.73; Ir 2.99 -3.25 8.76; Ir 2.99 -3.25 -8.77; Ir -3.00 -3.25 8.76; Ir -3.00 -3.25 -8.77; Al 4.49 1.49 8.82; Al 4.49 1.49 -8.82; Ir 2.99 -0.48 9.73; Ir 2.99 -0.48 -9.73; Ir -3.00 -0.48 9.73; Ir -3.00 -0.48 -9.73; Al 1.49 4.31 9.73; Al -1.50 4.31 9.73; Al 1.49 4.31 -9.73; Al -1.50 4.31 -9.73; Ir 0.00 2.39 10.72; Ir 0.00 2.39 -10.72; Al 1.49 -2.36 10.85; Al 1.49 -2.36 -10.85; Al -1.50 -2.36 10.85; Al -1.50 -2.36 -10.85; Ir 2.99 2.39 10.72; Ir -3.00 2.39 10.72; Ir 2.99 2.39 -10.72; Ir -2.99 2.39 -10.72; Al 4.49 4.31 9.73; Al 4.49 4.31 -9.73; Al 1.49 0.48 11.51; Al -1.50 0.48 11.51; Al 1.49 0.48 -11.51; Al -1.50 0.48 -11.51; Al 4.49 -2.36 10.85; Al 4.49 -2.36 -10.85; Ir 0.00 -4.30 11.52; Ir 0.00 -4.30 -11.52; Al 4.49 0.48 11.51; Al 4.49 0.48 -11.51; Ir 2.99 -4.30 11.52; Ir 2.99 -4.30 -11.52; Ir -3.00 -4.30 11.52; Ir -3.00 -4.30 -11.52; Ir 0.00 -1.26 12.81; Ir 2.99 -1.26 12.81; Ir -3.00 -1.26 12.81; Al 1.49 3.31 12.81; Al -1.50 3.31 12.81; Al 4.49 3.31 12.81"}, "run_times": ["relaxations with the learned potential PET-MAD, which propose the guest's sites, 3 runs (128 to 156 atoms): 46 to 178 s each on 16 vCPUs (AMD EPYC, Intel Xeon).", "r²SCAN relaxation, 9 runs (128 to 156 atoms): 139 to 554 s each on 8 vCPUs (AMD EPYC, AMD EPYC 9755, Intel Xeon).", "r²SCAN single point, with a search for lower electronic states, in the DFT code, 3 runs (128 to 156 atoms): 34 to 68 s each on one H200.", "r²SCAN single point, with a search for lower electronic states, in the DFT code, 5 runs (128 to 156 atoms): 392 to 1,122 s each on 16 vCPUs (AMD EPYC, Intel Xeon).", "PBEsol stresses of the perfect crystal, for its lattice, in the DFT code (2 atoms): 8 s on 16 vCPUs (AMD EPYC).", "PBEsol single point, with a search for lower electronic states, in the DFT code, 3 runs (128 to 156 atoms): 258 to 338 s each on 16 vCPUs (AMD EPYC).", "PBEsol single point, with a search for lower electronic states, in the DFT code (128 atoms): 16 s on one H200.", "RPBE stresses of the perfect crystal, for its lattice, in the DFT code (2 atoms): 8 s on 16 vCPUs (AMD EPYC).", "RPBE single point, with a search for lower electronic states, in the DFT code, 3 runs (128 to 156 atoms): 288 to 837 s each on 16 vCPUs (AMD EPYC, Intel Xeon).", "RPBE single point, with a search for lower electronic states, in the DFT code, 2 runs (128 to 156 atoms): 29 s each on one H200.", "r²SCAN single point, with a search for lower electronic states, in the DFT code, in which at least one calculation stopped for want of memory, 4 runs (156 atoms): 71 to 934 s each on 16 vCPUs (AMD EPYC, Intel Xeon).", "r²SCAN single point, with a search for lower electronic states, in the DFT code, 4 runs (156 atoms): 65 to 98 s each on one H100.", "r²SCAN relaxation, 6 runs (156 atoms): 204 to 397 s each on 16 vCPUs (AMD EPYC, Intel Xeon).", "PBEsol single point, with a search for lower electronic states, in the DFT code, 3 runs (156 atoms): 28 to 36 s each on one H100.", "RPBE single point, with a search for lower electronic states, in the DFT code, 2 runs (156 atoms): 27 to 60 s each on one H100."]}